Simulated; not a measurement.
{"formula": "TlAgBiCl6", "space_group": "C2", "property": "effective masses", "method": {"name": "r²SCAN+rVV10 without spin–orbit coupling or phonons, as the bare bands' conductivity masses, averaged over each edge's carriers at 300 K", "program": "The DFT code and BoltzTraP2 26.3.1"}, "notes": ["A carrier's mass is the harmonic mean over directions.", "The distance to the next band is the least at one k-point, among the states within 0.1 eV of the edge.", "The masses are averaged over magnetic domains.", "Spin–orbit coupling on its heavy atoms can change the masses markedly.", "The moments are held in their order, which a real crystal may have lost at 300 K. Another order, even of nearly the same energy, can halve or double a heavy mass.", "The remaining notes are on the crystal's structure and ground state.", "Without a U, the gap in r²SCAN+rVV10 of a compound with moments on an open d shell can be several times too narrow.", "r²SCAN+rVV10 can choose the wrong magnetic order, or give one to a crystal that really has none."], "caution": "Some of these results are doubtful; see the notes after them.", "values": {"electron_mass_mₑ": 5.0, "electron_masses_by_direction_mₑ": {"at 4° from [101]": 3.1, "along b": 4.7, "at 8° from [10−1]": 15}, "electron_density_of_states_mass_mₑ": 6.4, "effective_density_of_conduction_states_at_300_K_per_cm3": 4.1e+20, "distance_to_the_next_conduction_band_of_its_spin_eV": 3.18, "hole_mass_mₑ": 2.2, "hole_masses_by_direction_mₑ": {"at 6° from [101]": 1.1, "along b": 3.7, "at 2° from [10−1]": 5.6}, "hole_density_of_states_mass_mₑ": 3.4, "effective_density_of_valence_states_at_300_K_per_cm3": 1.5e+20, "distance_to_the_next_valence_band_of_its_spin_eV": 0.13}, "structure": {"cell": {"a": 7.059, "b": 11.704, "c": 6.555, "beta": 93.42}, "sites": [["Tl", "2a", 0, 0, 0], ["Ag", "2b", 0, 0.327, 0.5], ["Bi", "2b", 0, 0.6662, 0.5], ["Cl", "4c", 0.1386, 0.4765, 0.7314], ["Cl", "4c", 0.1745, 0.809, 0.7548], ["Cl", "4c", 0.1767, 0.1769, 0.7098]], "relaxed_in": "r²SCAN+rVV10", "starting_structure": "a calculated one from the Alexandria database"}, "ground_state": {"method": "r²SCAN+rVV10", "program": "dft", "energy_above_hull_meV_per_atom": 64, "magnetic_order": "antiferromagnetic"}, "notes_on_the_results": {"notes": ["The gap of these bands, 0.30 eV, is well under HSE06's, 0.86, so their edges may be other states than the real ones, or have other shapes.", "The magnetic cell is twice as large as the crystal's primitive cell. That folds the bands, so the next band can be the same one, brought from another wavevector."], "on_the_method": {"known_error": "We have no test on magnets or on bands as narrow as its electrons', whose masses depend strongly on the functional, and whose real carriers often hop as small polarons."}}, "run_times": {"this_property": ["r²SCAN+rVV10 single point with band energies, 6 runs (18 atoms, 80 k-points, spin-polarised): from 33 s (bands at 2 k-points) to 3.5 min (bands at 271 k-points) on 16 vCPUs, summing to 12 min.", "BoltzTraP2, band interpolation and Boltzmann transport (18 atoms, 6 bands, 555 irreducible k-points): 4 s on 4 vCPUs (AMD EPYC).", "Together these used 3.3 vCPU-hours."]}}